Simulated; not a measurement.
{"property": "capture of carriers at a defect's level", "host": "4H-SiC", "formula": "SiC", "space_group": "P6_3mc", "defect": "Mg on a site of Si", "symbol": "Mg_Si", "level": "(0/-1)", "lies_on": "the quasi-cubic site of Si", "series": ["Capture at the levels of Mg_Si in 4H-SiC", "Capture at the (0/-1) level of Mg_Si in 4H-SiC, alone and with a neighbouring defect", "Capture at the (0/-1) level of defects on a site of Si in 4H-SiC", "Capture at the (0/-1) level of Mg on a group-IV site, in several hosts"], "method": "Every value is calculated by DFT, and not measured, in our plane-wave PAW DFT code. Each is under its method's name: the screened hybrid HSE06; DD-r²SCAN, which is r²SCAN with a share of 1/ε∞ = 0.151 of unscreened exact exchange; the middle-range hybrid HISS; or plain r²SCAN, whose gap is too narrow. The cell has 160 sites, on r²SCAN's lattice, with a shifted 2×2×2 k-mesh and smooth cutoffs centred on 390 eV (HSE06, DD-r²SCAN, HISS and r²SCAN). Each charge's start came from a search of many sites, shapes and spins in r²SCAN and HSE06, on an earlier build. HSE06 relaxed those starts. To find two states that a downhill path joins, one charge's structure is then given the other charge and relaxed. Each method relaxed both states at those spins, and followed each along the line through the minima, with closed shells kept unpolarised. Lower electronic states were searched for at both minima's structures, and not at the other points. The points take a looser SCF tolerance than the default, which moved a test's energy by under 0.2 meV. Where the carrier leaves its orbital on the defect, the difference of the two curves is extended as a straight line. Levels have Kumagai and Oba's correction (Phys. Rev. B 89, 195205), and count from that method's own band edges. The ions beyond the cell are added, as a second vibration that a point charge displaces, to the relaxation energies, Huang–Rhys factors, light, barriers and cross-sections. Cross-sections follow Alkauskas, Yan and Van de Walle (Phys. Rev. B 90, 075202), on each method's anharmonic curves. All take HSE06's electron–phonon coupling with the bands within 26 meV of the edge, uncorrected for the cell's charge, and a point charge's Sommerfeld factor at HSE06's harmonic mean mass. That analysis is by our own code. There is no spin–orbit coupling, dispersion term, vibrational entropy or narrowing of the gap by vibrations.", "lab_check": {"result": "This kind missed most of the marks that were set before it was compared with measurements. Only its levels passed. The figures are HSE06's, mostly for Si, Ge and GaN, and no gate oxide or silicon nitride was checked.", "levels": "Passed in HSE06 and DD-r²SCAN, and missed in the other two. 55 of 57 were found, and missed by 0.13 eV on average (10% of the gap), and by up to 0.67. DD-r²SCAN's missed by 0.13, HISS's by 0.18 and r²SCAN's by 0.28. Differences within a host missed by 0.14 eV, which is 90% of their mean size, though those over 0.2 eV had the right sign in 93% of pairs. The only three in oxides (Ga₂O₃ and ZnO) were all about 0.4 eV too shallow (34 to 71% of their depth). HSE06's gaps of GaN and AlN are 8% too narrow, and the other hybrids' 5 to 16% too wide. Oxides' gaps may be further off.", "relaxation_energies": "Missed. 20 were too large by 0.17 eV on average (53% of the measured mean), as an offset and not a factor, and the other hybrids' were larger still. In GaN about 0.07 eV of that comes from how the measured ones are defined. Changes within a host were good to 28%, and those over 0.1 eV had the right sign in 96% of pairs. Ten phonon energies were 37% too low, largely as they leave out the ions beyond the cell.", "light": "Missed. All 16 energies were too low, by 0.45 eV on average (17%; DD-r²SCAN's missed by 12% and HISS's by 11%) and by up to 1.3 in ZnO, though changes over 0.2 eV within a host all had the right sign. Ten widths in GaN were within 11% on average, but their order was unreliable.", "cross_sections": "Missed badly. 30 of 44 got a value. The 16 that release under three times their relaxation energy were off by a median factor of 10, and by up to 10⁵. The other 14 were off by a median factor of about 6,000, and by up to 10¹⁰ or more, nearly all too low, as were all 7 at attractive centres.", "barriers": "Missed. The cross-sections' own had a value for only 11, which missed by 0.02 eV on average, or as much as their size. Of the 16 classical barriers on the curves, 8 were under 0.1 eV, and the rest were 0.12 to 2.3 eV. So a high barrier or a small cross-section here doesn't show that the real capture is slow."}, "known_error": "A random sample, of 69 levels of 25 defects, was repeated in HSE06 in a cell about twice as large, at one k-point. In gaps over 2 eV the levels moved by 0.3% of the gap on average, the relaxation energies by 1.5% of their mean and the barriers by 5% of theirs. In narrower gaps those were 1.3%, 7% and 27%, the last mostly in a few cases. Cross-sections typically moved under twofold, but at worst by over 10⁵ (in Ge). By the later, fuller set of those repeats, about one in nine distances between the minima, and one in seven Huang–Rhys factors, moved by 10% or more. Searching 26 crossings in all coordinates changed their barriers by about 20% of their mean, and lowered 5 by over 0.1 eV. In a small cell, VASP's HSE06 repeated 172 sums of the two relaxation energies to 0.3% of their mean in the wider gaps, and to 0.5% in the narrower. In one more it ended in another electronic state, and was 55% higher. A barrier that rests on an extended curve is rough. Searching 61 defects again, with three times the random moves, found a lower state at 7 of their 183 stable charges (4%).", "definitions": "Q is the mass-weighted distance along the straight line from the higher charge's minimum (x = 0) to the lower's (x = 1). A charge's relaxation energy is its energy at the other's structure above its own minimum. Its phonon energy is from the cell's curvature along Q about that minimum, and its Huang–Rhys factor counts the phonons in its relaxation. A barrier on the curves is the least classical energy at which the two states meet, with the carrier at its band's edge. Tunnelling or a crossing off the line can make a real activation energy far lower, and a repulsive centre's field adds to it. Marcus's is (released − λ)²/4λ, for the mean relaxation energy λ, where the two are within twofold. A capture is inverted if it releases more than the final charge's relaxation energy. Light's energies are vertical ones, between the level and that band's edge. They're given where they lie in the gap and both charges keep the carrier on the defect, and don't show that it glows. A width is at half height, for a Gaussian. It takes one vibration along the line for all those in the cell, and so is narrower than they would give wherever soft and stiff ones both take part. A cross-section is for direct capture by many phonons alone, into one final structure, and is the coefficient over √(3kT/m), with the density-of-states mass. It leaves out capture through excited or hydrogen-like states, other vibrations, Auger capture and light, so a real one can be far larger. The carrier is taken to be in its band, though many oxides trap holes by themselves. A host's atom between the sites, with an empty site beside it, has sometimes just swung aside by about 1 Å, with its bonds whole. A small v is a vacancy.", "notes_with_values_in_HSE06_unless_they_name_another_method": ["Some of these results are doubtful; see the notes after them."], "band_gap_eV": {"HSE06": 3.14, "DD-r²SCAN": 3.5, "HISS": 3.68, "r²SCAN": 2.61}, "level_above_valence_band_eV": {"HSE06": 0.68, "DD-r²SCAN": 0.83, "HISS": 0.91, "r²SCAN": 0.44}, "distance_between_the_minima_u½Å": {"HSE06": 0.71, "DD-r²SCAN": 0.74, "HISS": 0.82, "r²SCAN": 0.66}, "longest_move_of_an_atom_Å": {"HSE06": 0.06, "DD-r²SCAN": 0.07, "HISS": 0.08, "r²SCAN": 0.05}, "part_of_each_relaxation_energy_from_ions_beyond_the_cell_eV": 0.09, "states": [{"charge": 0, "net_spin_μB": 2, "structure_in_HSE06": "One Mg lies on a 4-fold site of Si, with 4 C at 2.06 to 2.16 Å.", "relaxation_energy_eV": {"HSE06": 0.29, "DD-r²SCAN": 0.32, "HISS": 0.41, "r²SCAN": 0.2}, "phonon_energy_meV": {"HSE06": 60, "DD-r²SCAN": 61, "HISS": 64, "r²SCAN": 49}, "Huang_Rhys_factor": {"HSE06": 4.2, "DD-r²SCAN": 4.5, "HISS": 5.7, "r²SCAN": 2.9}}, {"charge": -1, "net_spin_μB": 1, "structure_in_HSE06": "One Mg lies on a 4-fold site of Si, with 4 C at 2.06 to 2.19 Å.", "relaxation_energy_eV": {"HSE06": 0.31, "DD-r²SCAN": 0.35, "HISS": 0.45, "r²SCAN": 0.21}, "phonon_energy_meV": {"HSE06": 66, "DD-r²SCAN": 67, "HISS": 69, "r²SCAN": 59}, "Huang_Rhys_factor": {"HSE06": 4.1, "DD-r²SCAN": 4.6, "HISS": 6.0, "r²SCAN": 2.9}}], "electron_capture": {"reaction": "Mg_Si(0) + e⁻ → Mg_Si(-1)", "centre": "neutral", "energy_released_eV": {"HSE06": 2.46, "DD-r²SCAN": 2.67, "HISS": 2.77, "r²SCAN": 2.17}, "barrier_rests_on_an_extended_curve_in": "HSE06, DD-r²SCAN, HISS and r²SCAN", "barrier_on_the_curves_eV": {"HSE06": "over 2.5", "DD-r²SCAN": "over 2.5", "HISS": "over 2.5", "r²SCAN": "over 2.5"}, "Marcus's_barrier_eV": {"HSE06": "over 2.5", "DD-r²SCAN": "over 2.5", "HISS": "over 2.5", "r²SCAN": "over 2.5"}, "emitted_light_eV": {"HSE06": 2.15, "DD-r²SCAN": 2.33, "HISS": 2.32, "r²SCAN": 1.96}, "its_width_at_0_K_eV": {"HISS": 0.43, "r²SCAN": 0.28}, "absorbed_light_that_frees_the_carrier_eV": {"HSE06": 2.75, "DD-r²SCAN": 2.99, "HISS": 3.18, "r²SCAN": 2.37}, "doubts_on_the_cross_section": "In HSE06 the capture releases over three times its relaxation energy, where one vibration gives far too little, and other routes usually take over.", "direct_multiphonon_cross_section_at_300_K_cm²": {"HSE06": "under 1e-24", "DD-r²SCAN": "under 1e-24", "HISS": "under 1e-24", "r²SCAN": "under 1e-24"}, "in_HSE06": {"coupling_eV_per_u½Å": 0.014, "coupling_taken_at": "Mg_Si(-1)", "Sommerfeld_factor_at_300_K": 1.0}}, "hole_capture": {"reaction": "Mg_Si(-1) + h⁺ → Mg_Si(0)", "centre": "attractive", "energy_released_eV": {"HSE06": 0.68, "DD-r²SCAN": 0.83, "HISS": 0.91, "r²SCAN": 0.44}, "barrier_rests_on_an_extended_curve_in": "HSE06, DD-r²SCAN, HISS and r²SCAN", "Marcus's_barrier_eV": {"HSE06": 0.12, "DD-r²SCAN": 0.19, "HISS": 0.13, "r²SCAN": 0.06}, "emitted_light_eV": {"HSE06": 0.39, "DD-r²SCAN": 0.51, "HISS": 0.5, "r²SCAN": 0.24}, "its_width_at_0_K_eV": {"DD-r²SCAN": 0.33, "HISS": 0.39}, "absorbed_light_that_frees_the_carrier_eV": {"HSE06": 0.99, "DD-r²SCAN": 1.18, "HISS": 1.36, "r²SCAN": 0.65}, "direct_multiphonon_cross_section_at_300_K_cm²": {"HSE06": 1.1e-14, "DD-r²SCAN": 3.7e-15, "HISS": 8.1e-15, "r²SCAN": 2.5e-14}, "its_range_among_the_hybrids_in_decades": 0.5, "in_HSE06": {"coupling_eV_per_u½Å": 0.16, "coupling_taken_at": "Mg_Si(-1)", "Sommerfeld_factor_at_300_K": 13.0, "coefficient_at_300_K_cm³_per_s": 9.6e-08, "cross_section_cm²": {"150 K": 1.7e-14, "450 K": 9.4e-15}, "its_activation_energy_near_300_K_eV": -0.01}}, "agreement_between_methods": {"the_level_lies": {"in the gap's lower half": "HSE06, DD-r²SCAN, HISS and r²SCAN"}, "the_lower_barrier_on_the_curves_is": {"the hole's": "HSE06, DD-r²SCAN, HISS and r²SCAN"}, "the_electron's_capture_is": {"inverted": "HSE06, DD-r²SCAN, HISS and r²SCAN"}, "the_hole's_capture_is": {"inverted": "HSE06, DD-r²SCAN, HISS and r²SCAN"}, "range_of_λ_among_the_hybrids_as_percent_of_its_mean": 37}, "atoms_in_HSE06": {"orbital_that_takes_the_carrier": "By Löwdin's projections at x = 0.5 and one k-point, which can make like atoms differ, it has 40% on C4 (mostly p) and 14% on C2 (mostly p), and 8% on the half of the atoms that is furthest from the defect.", "bonds_and_near_distances_that_change_most_Å_from_0_to_-1": ["C4–Mg1 2.156 → 2.064", "Si3–C4 1.864 → 1.819", "C4–Si4 1.857 → 1.811", "C3–Mg1 2.153 → 2.193", "C4–Si2 1.858 → 1.824", "Si1–C2 1.835 → 1.812"], "columns": "atom | place at x = 0, in Å from the defect's middle | move to x = 1, in Å | moments at x = 0 and 1, in μB | Bader charges likewise", "nearest_atoms": ["Mg1 | 0.00 0.00 0.00 | 0.04 0.00 0.00 | 0.12 0.06 | 1.62 1.63", "C1 | 0.00 0.04 2.06 | -0.01 -0.01 0.01 | 0.06 0.02 | -2.84 -2.87", "C2 | 0.00 -1.95 -0.70 | -0.01 0.00 0.01 | 0.14 0.04 | -2.77 -2.87", "C3 | -1.75 1.03 -0.71 | -0.01 0.00 0.00 | 0.42 0.45 | -2.48 -2.44", "C4 | 1.76 1.03 -0.70 | -0.06 -0.02 0.01 | 0.43 0.03 | -2.46 -2.87", "Si1 | -1.54 -2.67 0.00 | 0.01 -0.01 -0.01 | 0.01 0.00 | 2.87 2.88", "Si2 | 3.12 0.00 0.02 | -0.04 0.04 -0.03 | 0.04 0.01 | 2.87 2.87", "Si3 | 1.56 0.92 -2.56 | 0.00 0.01 0.05 | 0.04 0.00 | 2.86 2.87", "Si4 | 1.54 2.73 0.03 | 0.02 -0.04 -0.04 | 0.04 0.00 | 2.87 2.88"]}, "curves_in_HSE06": {"columns": "x | Q in u½Å | the cell's energy in eV above its own minimum, of Mg_Si(0) | of Mg_Si(-1). Brackets mark a point that the curve leaves out, as one charge's electrons are changing their state there or before it, and a dash one that wasn't obtained.", "points": ["-3.51 | -2.51 | 2.585 | –", "-2.54 | -1.81 | 1.388 | –", "-1.66 | -1.18 | 0.598 | –", "-0.81 | -0.58 | 0.143 | (0.423)", "0.00 | 0.00 | 0.000 | (0.221)", "0.25 | 0.18 | 0.014 | 0.137", "0.50 | 0.36 | 0.054 | 0.063", "0.75 | 0.54 | 0.119 | 0.016", "1.00 | 0.71 | 0.205 | 0.000", "1.74 | 1.24 | (0.440) | 0.150", "2.47 | 1.76 | – | 0.610", "3.20 | 2.28 | – | 1.409", "3.96 | 2.82 | – | 2.609"]}, "host_crystal": {"primitive_cell_Å": ["3.0779 0.0000 0.0000", "-1.5390 2.6655 0.0000", "0.0000 0.0000 10.0772"], "supercell_matrix": [[0, 4, 0], [2, -1, -1], [-5, -2, 0]], "nearest_image_Å": 12.3, "means_over_directions_in_r²SCAN": {"optical_permittivity": 6.64, "static_permittivity": 10.0, "mean_longitudinal_optical_phonon_meV": 121}, "masses_of_one_band_and_valley_in_HSE06": {"electron": {"density_of_states": 0.35, "harmonic_mean": 0.34}, "hole": {"density_of_states": 1.6, "harmonic_mean": 0.68}}}, "notes_on_the_results": {"notes_with_values_in_HSE06_unless_they_name_another_method": ["In HSE06 the carrier changes its orbital on the defect between the minima. The curves keep to one orbital, so barriers beyond that change are less sure.", "In DD-r²SCAN the curves leave out one or more points at or between the minima, from where the energy or slope breaks from their trend, so barriers beyond that are less sure."]}, "run_times": ["HSE06 relaxation and search for lower electronic states in our DFT code (160 atoms): 43 s on one H200.", "HSE06 relaxation and search for lower electronic states in our DFT code, 2 runs (160 atoms): 23 to 26 s each on one H100.", "HSE06 in our DFT code: both charges' relaxations, the points of both curves, and the searches for lower electronic states (160 atoms): 186 s on one H200.", "HSE06 relaxation of the perfect supercell, and band edges in the primitive cell, in our DFT code (160 atoms): 12 s on one H200.", "HSE06 electron–phonon couplings with the band edges in our DFT code (160 atoms): 120 s on one H200.", "DD-r²SCAN in our DFT code: both charges' relaxations, the points of both curves, and the searches for lower electronic states (160 atoms): 279 s on one H200.", "DD-r²SCAN relaxation of the perfect supercell, and band edges in the primitive cell, in our DFT code (160 atoms): 15 s on one H100.", "HISS in our DFT code: both charges' relaxations, the points of both curves, and the searches for lower electronic states (160 atoms): 272 s on one H200.", "HISS relaxation of the perfect supercell, and band edges in the primitive cell, in our DFT code (160 atoms): 33 s on one H200.", "r²SCAN in our DFT code: both charges' relaxations, the points of both curves, and the searches for lower electronic states (160 atoms): 857 s on 32 vCPUs (AMD EPYC).", "r²SCAN relaxation of the perfect supercell, and band edges in the primitive cell, in our DFT code (160 atoms): 17 s on 32 vCPUs (AMD EPYC)."]}